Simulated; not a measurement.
{"property": "capture of carriers at a defect's level", "host": "germanium", "formula": "Ge", "space_group": "Fd-3m", "defect": "B on a site of Ge next to N on a site of Ge", "symbol": "B_Ge–N_Ge", "level": "(0/-1)", "series": ["Capture at the levels of B_Ge–N_Ge in germanium", "Capture at the (0/-1) level of B_Ge in germanium, alone and with a neighbouring defect", "Capture at the (0/-1) level of N_Ge in germanium, alone and with a neighbouring defect"], "method": "Every value is calculated by DFT, and not measured, in our plane-wave PAW DFT code. Each is under its method's name: the screened hybrid HSE06; DD-r²SCAN, which is r²SCAN with a share of 1/ε∞ = 0.065 of unscreened exact exchange; the middle-range hybrid HISS; or plain r²SCAN, whose gap is too narrow. The cell has 216 sites, on the measured lattice (at 298 K, doi:10.1107/S0021889875010965), with a shifted 2×2×2 k-mesh and smooth cutoffs centred on 480 eV (HSE06 and HISS) and 510 eV (DD-r²SCAN and r²SCAN). The defect's runs and the band edges take large frozen cores for Ge. Each charge's start came from a search of many sites, shapes and spins in r²SCAN and HSE06, on an earlier build. HSE06 relaxed those starts. To find two states that a downhill path joins, one charge's structure is then given the other charge and relaxed. Each method relaxed both states at those spins, and followed each along the line through the minima, with closed shells kept unpolarised. Lower electronic states were searched for at both minima's structures, and not at the other points. The points take a looser SCF tolerance than the default, which moved a test's energy by under 0.2 meV. Where the carrier leaves its orbital on the defect, the difference of the two curves is extended as a straight line. Levels have Kumagai and Oba's correction (Phys. Rev. B 89, 195205), and count from that method's own band edges. Cross-sections follow Alkauskas, Yan and Van de Walle (Phys. Rev. B 90, 075202), on each method's anharmonic curves. All take HSE06's electron–phonon coupling with the bands within 26 meV of the edge, uncorrected for the cell's charge, and a point charge's Sommerfeld factor at HSE06's harmonic mean mass. That analysis is by our own code. There is no spin–orbit coupling, dispersion term, vibrational entropy or narrowing of the gap by vibrations.", "lab_check": {"result": "This kind missed most of the marks that were set before it was compared with measurements. Only its levels passed. The figures are HSE06's, mostly for Si, Ge and GaN, and no gate oxide or silicon nitride was checked.", "levels": "Passed in HSE06 and DD-r²SCAN, and missed in the other two. 55 of 57 were found, and missed by 0.13 eV on average (10% of the gap), and by up to 0.67. DD-r²SCAN's missed by 0.13, HISS's by 0.18 and r²SCAN's by 0.28. Differences within a host missed by 0.14 eV, which is 90% of their mean size, though those over 0.2 eV had the right sign in 93% of pairs. The only three in oxides (Ga₂O₃ and ZnO) were all about 0.4 eV too shallow (34 to 71% of their depth). HSE06's gaps of GaN and AlN are 8% too narrow, and the other hybrids' 5 to 16% too wide. Oxides' gaps may be further off.", "relaxation_energies": "Missed. 20 were too large by 0.17 eV on average (53% of the measured mean), as an offset and not a factor, and the other hybrids' were larger still. In GaN about 0.07 eV of that comes from how the measured ones are defined. Changes within a host were good to 28%, and those over 0.1 eV had the right sign in 96% of pairs. Ten phonon energies were 37% too low, largely as they leave out the ions beyond the cell.", "light": "Missed. All 16 energies were too low, by 0.45 eV on average (17%; DD-r²SCAN's missed by 12% and HISS's by 11%) and by up to 1.3 in ZnO, though changes over 0.2 eV within a host all had the right sign. Ten widths in GaN were within 11% on average, but their order was unreliable.", "cross_sections": "Missed badly. 30 of 44 got a value. The 16 that release under three times their relaxation energy were off by a median factor of 10, and by up to 10⁵. The other 14 were off by a median factor of about 6,000, and by up to 10¹⁰ or more, nearly all too low, as were all 7 at attractive centres.", "barriers": "Missed. The cross-sections' own had a value for only 11, which missed by 0.02 eV on average, or as much as their size. Of the 16 classical barriers on the curves, 8 were under 0.1 eV, and the rest were 0.12 to 2.3 eV. So a high barrier or a small cross-section here doesn't show that the real capture is slow."}, "known_error": "A random sample, of 69 levels of 25 defects, was repeated in HSE06 in a cell about twice as large, at one k-point. In gaps over 2 eV the levels moved by 0.3% of the gap on average, the relaxation energies by 1.5% of their mean and the barriers by 5% of theirs. In narrower gaps those were 1.3%, 7% and 27%, the last mostly in a few cases. Cross-sections typically moved under twofold, but at worst by over 10⁵ (in Ge). By the later, fuller set of those repeats, about one in nine distances between the minima, and one in seven Huang–Rhys factors, moved by 10% or more. Searching 26 crossings in all coordinates changed their barriers by about 20% of their mean, and lowered 5 by over 0.1 eV. In a small cell, VASP's HSE06 repeated 172 sums of the two relaxation energies to 0.3% of their mean in the wider gaps, and to 0.5% in the narrower. In one more it ended in another electronic state, and was 55% higher. A barrier that rests on an extended curve is rough. Searching 61 defects again, with three times the random moves, found a lower state at 7 of their 183 stable charges (4%).", "definitions": "Q is the mass-weighted distance along the straight line from the higher charge's minimum (x = 0) to the lower's (x = 1). A charge's relaxation energy is its energy at the other's structure above its own minimum. Its phonon energy is from the cell's curvature along Q about that minimum, and its Huang–Rhys factor counts the phonons in its relaxation. A barrier on the curves is the least classical energy at which the two states meet, with the carrier at its band's edge. Tunnelling or a crossing off the line can make a real activation energy far lower, and a repulsive centre's field adds to it. Marcus's is (released − λ)²/4λ, for the mean relaxation energy λ, where the two are within twofold. A capture is inverted if it releases more than the final charge's relaxation energy. Light's energies are vertical ones, between the level and that band's edge. They're given where they lie in the gap and both charges keep the carrier on the defect, and don't show that it glows. A width is at half height, for a Gaussian. It takes one vibration along the line for all those in the cell, and so is narrower than they would give wherever soft and stiff ones both take part. A cross-section is for direct capture by many phonons alone, into one final structure, and is the coefficient over √(3kT/m), with the density-of-states mass. It leaves out capture through excited or hydrogen-like states, other vibrations, Auger capture and light, so a real one can be far larger. The carrier is taken to be in its band, though many oxides trap holes by themselves. A host's atom between the sites, with an empty site beside it, has sometimes just swung aside by about 1 Å, with its bonds whole. A small v is a vacancy.", "notes_with_values_in_HSE06_unless_they_name_another_method": ["Some of these results are doubtful; see the notes after them."], "band_gap_eV": {"HSE06": 0.79, "DD-r²SCAN": 0.7, "HISS": 1.06, "r²SCAN": 0.45}, "level_above_valence_band_eV": {"HSE06": 0.6, "DD-r²SCAN": 0.48, "HISS": 0.78, "r²SCAN": 0.35}, "distance_between_the_minima_u½Å": {"HSE06": 1.25, "DD-r²SCAN": 1.16, "HISS": 1.28, "r²SCAN": 1.03}, "longest_move_of_an_atom_Å": {"HSE06": 0.1, "DD-r²SCAN": 0.1, "HISS": 0.1, "r²SCAN": 0.08}, "states": [{"charge": 0, "net_spin_μB": 0, "structure_in_HSE06": "One B lies 0.60 Å from a 4-fold site of Ge, with 3 Ge at 2.08 Å. One N lies 0.49 Å from a 4-fold site of Ge, with 3 Ge at 1.95 Å. Those two atoms are 3.53 Å apart.", "relaxation_energy_eV": {"HSE06": 0.08, "DD-r²SCAN": 0.07, "HISS": 0.1, "r²SCAN": 0.05}, "phonon_energy_meV": {"HSE06": 21, "DD-r²SCAN": 22, "HISS": 23, "r²SCAN": 21}, "Huang_Rhys_factor": {"HSE06": 3.8, "DD-r²SCAN": 3.4, "HISS": 4.5, "r²SCAN": 2.6}}, {"charge": -1, "net_spin_μB": 1, "structure_in_HSE06": "One B lies 0.50 Å from a 4-fold site of Ge, with 3 Ge at 2.05 Å. One N lies 0.55 Å from a 4-fold site of Ge, with 3 Ge at 1.94 Å. Those two atoms are 3.50 Å apart.", "relaxation_energy_eV": {"HSE06": 0.06, "DD-r²SCAN": 0.06, "HISS": 0.08, "r²SCAN": 0.04}, "phonon_energy_meV": {"HSE06": 19, "DD-r²SCAN": 19, "HISS": 21, "r²SCAN": 18}, "Huang_Rhys_factor": {"HSE06": 3.4, "DD-r²SCAN": 3.0, "HISS": 4.0, "r²SCAN": 2.2}}], "electron_capture": {"reaction": "B_Ge–N_Ge(0) + e⁻ → B_Ge–N_Ge(-1)", "centre": "neutral", "energy_released_eV": {"HSE06": 0.2, "DD-r²SCAN": 0.22, "HISS": 0.29, "r²SCAN": 0.1}, "barrier_rests_on_an_extended_curve_in": "HSE06, DD-r²SCAN, HISS and r²SCAN", "barrier_on_the_curves_eV": {"HSE06": 0.17, "DD-r²SCAN": "0.2 to 0.4, by where the extension begins", "HISS": "0.2 to 0.3, by where the extension begins", "r²SCAN": 0.03}, "Marcus's_barrier_eV": {"HSE06": 0.05, "DD-r²SCAN": 0.09, "HISS": 0.1, "r²SCAN": 0.02}, "emitted_light_eV": {"HSE06": 0.13, "DD-r²SCAN": 0.16, "HISS": 0.2, "r²SCAN": 0.06}, "its_width_at_0_K_eV": {"HSE06": 0.07, "DD-r²SCAN": 0.07, "HISS": 0.09}, "absorbed_light_that_frees_the_carrier_eV": {"HSE06": 0.27, "DD-r²SCAN": 0.3, "HISS": 0.39, "r²SCAN": 0.15}, "doubts_on_the_cross_section": "In HSE06 the capture releases over three times its relaxation energy, where one vibration gives far too little, and other routes usually take over.", "direct_multiphonon_cross_section_at_300_K_cm²": {"HSE06": 2.4e-15, "r²SCAN": 1.8e-14}, "in_HSE06": {"coupling_eV_per_u½Å": 0.031, "coupling_taken_at": "B_Ge–N_Ge(-1)", "Sommerfeld_factor_at_300_K": 1.0, "coefficient_at_300_K_cm³_per_s": 6e-08, "cross_section_cm²": {"150 K": 9.7e-16, "450 K": 4.3e-15}, "its_activation_energy_near_300_K_eV": 0.04}}, "hole_capture": {"reaction": "B_Ge–N_Ge(-1) + h⁺ → B_Ge–N_Ge(0)", "centre": "attractive", "energy_released_eV": {"HSE06": 0.6, "DD-r²SCAN": 0.48, "HISS": 0.78, "r²SCAN": 0.35}, "barrier_rests_on_an_extended_curve_in": "HSE06, DD-r²SCAN, HISS and r²SCAN", "barrier_on_the_curves_eV": {"HSE06": 0.63, "DD-r²SCAN": 0.39, "HISS": 0.81, "r²SCAN": 0.27}, "Marcus's_barrier_eV": {"HSE06": 0.97, "DD-r²SCAN": 0.66, "HISS": 1.24, "r²SCAN": 0.48}, "emitted_light_eV": {"HSE06": 0.52, "DD-r²SCAN": 0.41, "HISS": 0.67, "r²SCAN": 0.29}, "its_width_at_0_K_eV": {"HSE06": 0.1, "DD-r²SCAN": 0.1, "HISS": 0.12, "r²SCAN": 0.08}, "absorbed_light_that_frees_the_carrier_eV": {"HSE06": 0.66, "DD-r²SCAN": 0.54, "HISS": 0.86, "r²SCAN": 0.39}, "doubts_on_the_cross_section": "In HSE06 the capture releases over three times its relaxation energy, where one vibration gives far too little, and other routes usually take over. An attractive centre often captures much faster through its hydrogen-like states.", "direct_multiphonon_cross_section_at_300_K_cm²": {"HSE06": 7.6e-21, "DD-r²SCAN": 1.8e-18, "HISS": 9.1e-23, "r²SCAN": 5.6e-17}, "its_range_among_the_hybrids_in_decades": 4.3, "in_HSE06": {"coupling_eV_per_u½Å": 0.031, "coupling_taken_at": "B_Ge–N_Ge(-1)", "Sommerfeld_factor_at_300_K": 3.2, "coefficient_at_300_K_cm³_per_s": 1.4e-13, "cross_section_cm²": {"150 K": 1.3e-23, "450 K": 3.5e-19}, "its_activation_energy_near_300_K_eV": 0.25}}, "agreement_between_methods": {"the_level_lies": {"in the gap's upper half": "HSE06, DD-r²SCAN, HISS and r²SCAN"}, "the_lower_barrier_on_the_curves_is": {"the electron's": "HSE06 and r²SCAN"}, "the_electron's_capture_is": {"inverted": "HSE06, DD-r²SCAN, HISS and r²SCAN"}, "the_hole's_capture_is": {"inverted": "HSE06, DD-r²SCAN, HISS and r²SCAN"}, "range_of_λ_among_the_hybrids_as_percent_of_its_mean": 37}, "atoms_in_HSE06": {"orbital_that_takes_the_carrier": "By Löwdin's projections at x = 0.5 and one k-point, which can make like atoms differ, it has 44% on B1 (mostly p), and 13% on the half of the atoms that is furthest from the defect.", "bonds_and_near_distances_that_change_most_Å_from_0_to_-1": ["Ge5–B1 2.078 → 2.053", "Ge6–B1 2.078 → 2.053", "Ge4–B1 2.078 → 2.053", "Ge5–Ge7 2.479 → 2.462", "Ge4–Ge8 2.479 → 2.462", "Ge6–Ge9 2.479 → 2.462"], "columns": "atom | place at x = 0, in Å from the defect's middle | move to x = 1, in Å | moments at x = 0 and 1, in μB", "nearest_atoms": ["B1 | 1.02 1.02 -1.02 | -0.06 -0.06 0.06 | 0.00 0.40", "N1 | -1.02 -1.02 1.02 | -0.04 -0.04 0.04 | 0.00 0.02", "Ge1 | 0.34 -2.00 2.00 | 0.00 0.00 0.00 | 0.00 0.01", "Ge2 | -2.00 -2.00 -0.34 | 0.00 0.00 0.00 | 0.00 0.01", "Ge3 | -2.00 0.34 2.00 | 0.00 0.00 0.00 | 0.00 0.01", "Ge4 | -0.54 1.99 -1.99 | 0.02 -0.02 0.02 | 0.00 0.05", "Ge5 | 1.99 -0.54 -1.99 | -0.02 0.02 0.02 | 0.00 0.05", "Ge6 | 1.99 1.99 0.54 | -0.02 -0.02 -0.02 | 0.00 0.05", "Ge7 | 3.51 0.71 -3.51 | -0.01 -0.04 0.01 | 0.00 0.03", "Ge8 | 0.71 3.51 -3.51 | -0.04 -0.01 0.01 | 0.00 0.03", "Ge9 | 3.51 3.51 -0.71 | -0.01 -0.01 0.04 | 0.00 0.03"]}, "curves_in_HSE06": {"columns": "x | Q in u½Å | the cell's energy in eV above its own minimum, of B_Ge–N_Ge(0) | of B_Ge–N_Ge(-1). Brackets mark a point that the curve leaves out, as one charge's electrons are changing their state there or before it, and a dash one that wasn't obtained.", "points": ["-5.55 | -6.93 | 2.591 | –", "-4.08 | -5.08 | 1.399 | –", "-2.69 | -3.35 | 0.604 | (0.833)", "-1.32 | -1.64 | 0.144 | 0.331", "0.00 | 0.00 | 0.000 | 0.063", "0.25 | 0.31 | 0.005 | 0.035", "0.50 | 0.62 | 0.020 | 0.016", "0.75 | 0.94 | 0.045 | 0.004", "1.00 | 1.25 | 0.080 | 0.000", "2.47 | 3.09 | 0.469 | 0.142", "4.03 | 5.03 | 1.183 | 0.599", "5.65 | 7.04 | (2.156) | 1.392", "7.39 | 9.22 | – | 2.582"]}, "host_crystal": {"primitive_cell_Å": ["0.0000 2.8289 -2.8289", "-2.8285 -2.8288 0.0000", "0.0000 2.8289 2.8289"], "supercell_matrix": [[3, 6, 3], [3, 0, 3], [3, 0, -3]], "nearest_image_Å": 17, "means_over_directions_in_HSE06": {"optical_permittivity": 15.36, "static_permittivity": 15.4}, "masses_of_one_band_and_valley_in_HSE06": {"electron": {"density_of_states": 0.21, "harmonic_mean": 0.12}, "hole": {"density_of_states": 0.39, "harmonic_mean": 0.077}}}, "notes_on_the_results": {"notes_with_values_in_HSE06_unless_they_name_another_method": ["In the search for starts this pair at -1 lay above its separated parts at every Fermi level, so there it isn't bound, and would last only while they can't move."]}, "run_times": ["HSE06 relaxation and search for lower electronic states in our DFT code, 3 runs (216 atoms): 46 to 60 s each on one H100.", "HSE06 in our DFT code: both charges' relaxations, the points of both curves, and the searches for lower electronic states (216 atoms): 610 s on one H100.", "HSE06 relaxation of the perfect supercell, and band edges in the primitive cell, in our DFT code (216 atoms): 23 s on one H200.", "HSE06 electron–phonon couplings with the band edges in our DFT code (216 atoms): 510 s on one H100.", "DD-r²SCAN in our DFT code: both charges' relaxations, the points of both curves, and the searches for lower electronic states (216 atoms): 914 s on one H100.", "DD-r²SCAN relaxation of the perfect supercell, and band edges in the primitive cell, in our DFT code (216 atoms): 24 s on one H200.", "HISS in our DFT code: both charges' relaxations, the points of both curves, and the searches for lower electronic states (216 atoms): 731 s on one H100.", "HISS relaxation of the perfect supercell, and band edges in the primitive cell, in our DFT code (216 atoms): 38 s on one H200.", "r²SCAN in our DFT code: both charges' relaxations, the points of both curves, and the searches for lower electronic states (216 atoms): 5,277 s on 32 vCPUs (AMD EPYC 9755).", "r²SCAN relaxation of the perfect supercell, and band edges in the primitive cell, in our DFT code (216 atoms): 76 s on 32 vCPUs (AMD EPYC)."]}